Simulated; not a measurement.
{"formula": "CaHfTi2O7", "space_group": "P-1", "property": "point defect", "of": {"defect": "Ca vacancy", "site": ["Ca", "2i", 0.0002, 0.2451, 0.0095]}, "method": {"name": "DD-RSH-CAM supercell at one k-point, with the atoms held where r²SCAN left them after a search in PBEsol, and corrected for its size", "program": "VASP 6.6.1, with our DFT code for the band gap and the permittivities, and pydefect 0.10.1 for the correction"}, "notes": ["At a charge of 0 or above, the vacancy's holes can bond the anions around it in many ways. So further starting structures brought those anions together, or moved one towards the empty site. The most promising new structures, if any, were also relaxed in r²SCAN, and count where it finds them clearly lower. A still lower one isn't ruled out.", "Each charge's spin was chosen at a k-point that splits degenerate levels, and in PBEsol unless another came close there, so a higher one may be the true one. Only the nearest neighbours are listed, so longer bonds may be left out.", "The remaining notes are on the crystal's structure and ground state.", "In a wide-gap oxide of Ti, V, Nb, Ta, Mo or W, the gap in r²SCAN is typically 0 to 15% below the measured edge of absorption, by our tests."], "caution": "Some of these results are doubtful; see the notes after them.", "structure": {"cell": {"a": 7.188, "b": 7.216, "c": 11.335, "alpha": 81.03, "beta": 80.87, "gamma": 60.64}, "sites": [["Ca", "2i", 0.0002, 0.2451, 0.0095], ["Ca", "2i", 0.2527, 0.4995, 0.4998], ["Hf", "2i", 0.2544, 0.9989, 0.4756], ["Hf", "2i", 0.4993, 0.7551, 0.9739], ["Ti", "2i", 0.0838, 0.4774, 0.2531], ["Ti", "2i", 0.1272, 0.8768, 0.2454], ["Ti", "2i", 0.3589, 0.6341, 0.7475], ["Ti", "2i", 0.374, 0.1287, 0.7515], ["O", "2i", 0.0381, 0.882, 0.4178], ["O", "2i", 0.0666, 0.2226, 0.7858], ["O", "2i", 0.0775, 0.838, 0.7825], ["O", "2i", 0.1111, 0.3256, 0.4015], ["O", "2i", 0.1655, 0.3927, 0.1032], ["O", "2i", 0.2111, 0.8764, 0.0706], ["O", "2i", 0.2444, 0.4458, 0.7219], ["O", "2i", 0.2991, 0.5553, 0.2784], ["O", "2i", 0.3397, 0.9248, 0.2933], ["O", "2i", 0.3774, 0.1166, 0.5823], ["O", "2i", 0.3798, 0.705, 0.5734], ["O", "2i", 0.3808, 0.1247, 0.9207], ["O", "2i", 0.3841, 0.5344, 0.9163], ["O", "2i", 0.4438, 0.8353, 0.792]], "relaxed_in": "r²SCAN", "starting_structure": "a guess, made by putting other elements into another crystal's structure, and relaxing or resizing it with learned potentials"}, "values": {"host_band_gap_eV": 5.85, "stable_charges": null, "transition_levels": [{"charges": "+4/+2", "above_valence_band_eV": 0.98, "below_conduction_band_eV": 4.87}, {"charges": "+2/+1", "above_valence_band_eV": 1.88, "below_conduction_band_eV": 3.98}, {"charges": "+1/-2", "above_valence_band_eV": null, "below_conduction_band_eV": null}]}, "ground_state": {"method": "r²SCAN", "program": "our DFT code", "energy_above_hull_meV_per_atom": 0, "magnetic_order": "none"}, "notes_on_the_results": {"notes": ["Charges from +4 to −2 were calculated, in a supercell of 132 atoms whose images lie 12.4 Å apart. There, at one mean-value k-point, away from Γ, VASP relaxed 64 defect structures with PBEsol, and then, with r²SCAN, the best at each charge that the defect held. A relaxation stops, often at its first step in the second functional, once it is predicted to gain under 4 meV more in the first or 8 meV in the second, and that gain is counted. One that runs out of steps may have up to 50 meV left. The size correction (after Kumagai and Oba) uses a static permittivity of 37 to 56 by axis. Of two sites it is on the one that is lowest at a charge of −2, by 0.00 eV in PBEsol. Its other charges were started only there, and on another site its levels may differ.", "VASP then ran DD-RSH-CAM on eight of the defect's structures and on the perfect cell, with the atoms held. Those are the states that were stable in r²SCAN or might become so, and the hybrid hasn't tested any other charge. The valence-band top is the perfect cell's highest level, moved by r²SCAN's step from its k-point to the true top, and the gap of 5.9 eV is DD-RSH-CAM's by our DFT code. These values leave out spin–orbit coupling, which hardly changes the ground state's gap. DD-RSH-CAM's share of exact exchange falls from 100% at short range to 20% at long range, which is the inverse of the crystal's electronic permittivity, and is half way between at 0.3 Å. Where a band edge is made of d levels whose shell isn't full, DD-RSH-CAM's gap can be far too wide: by 1 to 3 eV in the monoxides from MnO to NiO (Liu et al., 2020, J. Phys.: Condens. Matter 32, 015502). In our tests it is 0.7 eV too wide in TiO₂, whose shell is empty, and in LiCoO₂, whose cobalt has no moment, it is 6.5 eV where HSE06 gives 4.2.", "The study in r²SCAN has these doubts. The closed shell at a charge of 0 came out unstable beside a stable open one, from whose structure it wasn't started. So a lower form or spin of it may have been missed, and its energy and levels aren't settled. With the Fermi level at the valence-band top, Hf on Ca's site and a distant vacancy of Hf together cost 3.5 eV less, so there this vacancy may turn into such a pair. The hybrid ran only on its structures, so a level beside a charge of 0 isn't settled here either.", "As the Fermi level rises through the gap, the defect's charge seems to go from +4 to +2, then +1, then −2. (+4/+2) lies 0.98 eV above the valence-band top and 4.87 eV below the conduction-band bottom. It takes more than one electron at once (negative U), and there the charge +3 lies 1.04 eV higher. (+2/+1) lies 1.88 eV above the valence-band top and 3.98 eV below the conduction-band bottom. (+1/−2) isn't settled, and came out 2.07 eV above the valence-band top and 3.78 eV below the conduction-band bottom. It takes more than one electron at once (negative U), and there the charge 0 lies 0.12 eV higher and −1 lies 0.20 eV higher.", "Counting from the valence-band top, the study from r²SCAN's energies, in HSE06's gap of 4.6 eV, has (+4/+2) at 0.28 eV; (+2/+1) at 1.05 eV; (+1/−2) at 1.27 eV. That puts (+4/+2) 4.35 eV, (+2/+1) 3.58 eV and (+1/−2) 3.36 eV below HSE06's conduction-band bottom. Not all of that study's levels are settled.", "At a charge of −2, its 8 nearest O (at first 2.38 to 2.52 Å away) move about 0.15 Å outwards. At a charge of +1, with one unpaired electron and 71% of the atoms' spin on one O, one O atom nearby moves 1.6 Å, and then has 1 O at 1.36 Å. At a charge of +2, with two unpaired electrons and 94% of the atoms' spin on two O, one O atom nearby moves 1.3 Å towards the site, and then has 1 O at 1.23 Å, while one other O atom moves 1.0 Å towards the site. At a charge of +4, one O atom nearby moves 2.2 Å, into the empty site, and then has 2 O at 1.41 to 1.46 Å, while one other O atom moves 1.5 Å towards the site, and 4 atoms have between them formed 3 O–O bonds of 1.41 to 1.46 Å.", "At a charge of +2, DD-RSH-CAM leaves a force of 2.8 eV/Å, net of any in the perfect cell, on an atom, so that state might gain up to some tenths of an eV by relaxing.", "In the study in r²SCAN, the last hole at a charge of +4 is bound hardly more deeply, if at all, than one that traps itself in the perfect crystal, which gains 0.81 eV with its self-interaction avoided. So it may belong or pass to the host, and that charge may not be stable."], "on_the_method": {"known_error": "This sort of defect wasn't checked systematically, but donors' levels deeper than 0.1 eV were 0.4 eV from measured ones on average, and anion vacancies' 0.2 eV."}}, "run_times": {"this_property": ["Our DFT code, r²SCAN DFPT permittivity and Born charges with their ground state (44 atoms, 24 k-points, further k-points of its own for the field's response): 93 s on 16 vCPUs (Intel Xeon).", "Our DFT code, RPA@r²SCAN dielectric matrix at one q-point with its ground state (44 atoms, 4 k-points, 2,102 empty bands, 100 eV screening cutoff): 5.9 min on 16 vCPUs (Intel Xeon).", "Our DFT code, DD-RSH-CAM single point (44 atoms, 12 k-points): 2.9 min on 16 vCPUs (AMD EPYC).", "Our DFT code, DD-RSH-CAM's screened stand-in single point with band energies (44 atoms, 12 k-points, bands at 5 k-points): 11 min on 16 vCPUs (Intel Xeon).", "Our DFT code, r²SCAN single point (44 atoms, 24 k-points): 7 s on 16 vCPUs (AMD EPYC).", "Our DFT code, HSE06 single point with band energies (44 atoms, 12 k-points, bands at 5 k-points): 4.2 min on 16 vCPUs (AMD EPYC).", "Our DFT code, r²SCAN single point with band energies (44 atoms, 48 k-points, bands at 4 k-points): 13 s on 16 vCPUs (AMD EPYC).", "Our DFT code, r²SCAN DFPT Γ-point phonons, permittivity and Born charges with their ground state (44 atoms, 24 k-points, further k-points of its own for the field's response): 12 min on 16 vCPUs (Intel Xeon).", "pydefect, finite-size charge corrections, 67 runs: 2 to 7 s each on 4 vCPUs, summing to 2.9 min.", "Its runs, timed or not, include those on the perfect crystal, and the semilocal search for the defect's structures."]}}